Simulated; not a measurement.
{"material": "a (100) superlattice of rutile TiO₂ and GeO₂, with 3 and 3 planes of cations in turn, stress-free", "wanted": "its energy against competing phases", "series": ["a (100) superlattice of rutile TiO₂ and another oxide, with 3 and 3 planes of cations in turn, stress-free: that oxide changes", "a (hkl) superlattice of rutile TiO₂ and GeO₂, with 3 and 3 planes of cations in turn, stress-free: the layers' plane changes", "a (100) superlattice of rutile TiO₂ and GeO₂, stress-free: the number of planes of each changes"], "method": "Plane-wave PAW DFT in VASP 6.6.1 (a patched build, r10), at 0 K and without spin, in a neutral periodic cell, Ti₆Ge₆O₂₄. It has a cutoff of 600 eV, mostly the GW potentials, a correction for Pulay stress, and 18 k-points, moved a quarter of a step off Γ. The learned potential PET-MAD searched for distortions from 34 shaken starts, and PBEsol relaxed its lowest minimum. Each functional relaxed the atoms and the lattice itself, and went on downhill wherever a vibration at Γ was unstable, alone or with a strain, whose stiffness was taken from the learned potential. So only distortions with this cell's period were tried. Each other phase has its own search and relaxations, in a cell and on a k-mesh of its own. HSE06's energies are for the r²SCAN+rVV10 structures, as PBEsol's on a fine k-mesh plus the hybrid's change from it on a coarse one.", "definitions": "A formula unit is that of the undoped host, TiO₂, with its share of any added or missing atoms. Energies have no zero-point or thermal part, and no surfaces. A cell's framework is the bonds of the cations on Ti's sites, up to 1.3 times each one's mean length. The cell counts as its phase while it keeps most of the ideal framework's bonds, gains few others, and keeps roughly its shape, so it may be tilted, distorted, or rebuilt around a dopant. Coordinations are Hoppe's effective ones. Other compounds of these elements, which weren't tried, may lie lower.", "known_errors": ["Against measurements, where the first method is judged by marks that were set beforehand.", "The enthalpy from undoped rutile to anatase, brookite and α-PbO₂-type TiO₂, in r²SCAN+rVV10, PBEsol, the LDA and HSE06: 3 changes are off by 169%, 287%, 240% and 305% of their mean size (mark 50%); the sign is right in 0, 0, 0 and 0 of 3 (mark 100%). That misses.", "No superlattice has a check against measurements.", "No energy of splitting has a check against measurements.", "In four cases, finer k-meshes moved these energies by up to 1.5 meV per formula unit (6% of that difference), and HSE06's by up to 4 meV (1% of that one).", "The learned potential slightly favours polar forms. Of the first 135 cells that were searched again from another seed, two ended lower, by 1 and 4 meV per formula unit. "], "a_formula_unit_could_split_into": {"rutile TiO₂": 0.5, "rutile GeO₂": 0.5}, "its energy over the compounds into which it could split, in meV per formula unit": {"r²SCAN+rVV10": 13.6, "PBEsol": 4.8, "LDA": 5.3, "HSE06": 17.9, "methods_agree_on_the_sign": "yes"}, "each_phase_in_r²SCAN+rVV10": {"rutile": {"space_group": "P2/m", "a_b_c_A": [4.51, 4.487, 2.909], "volume_per_formula_unit_A3": 29.44, "mean_bond_A_and_coordination": {"Ti": [1.945, 6.0], "Ge": [1.897, 6.0]}, "framework's_bonds": {"ideal": 72, "lost": 0, "new": 0}, "largest_shift_from_an_ideal_site_A": 0.11, "HSE06_gap_eV": 3.31}, "rutile TiO₂": {"space_group": "P4_2/mnm", "a_b_c_A": [4.584, 4.584, 2.951], "volume_per_formula_unit_A3": 31.0, "mean_bond_A_and_coordination": {"Ti": [1.954, 6.0]}, "framework's_bonds": {"ideal": 48, "lost": 0, "new": 0}, "largest_shift_from_an_ideal_site_A": 0.0, "HSE06_gap_eV": 3.4}, "rutile GeO₂": {"space_group": "P4_2/mnm", "a_b_c_A": [4.404, 4.404, 2.875], "volume_per_formula_unit_A3": 27.87, "mean_bond_A_and_coordination": {"Ge": [1.887, 6.0]}, "framework's_bonds": {"ideal": 48, "lost": 0, "new": 0}, "largest_shift_from_an_ideal_site_A": 0.0, "HSE06_gap_eV": 3.77}}, "run_times": ["a search with the learned potential PET-MAD, 3 runs (24 to 36 atoms): 45 to 119 s each on 16 vCPUs (AMD EPYC).", "PBEsol relaxation in VASP, 2 runs (36 atoms): 511 to 695 s each on 32 vCPUs (AMD EPYC).", "PBEsol forces on displaced atoms in VASP, 4 runs (36 atoms): 1,218 to 1,849 s each on 32 vCPUs (AMD EPYC, Intel Xeon).", "r²SCAN+rVV10 relaxation in VASP, 3 runs (36 atoms): 1,956 to 2,684 s each on 32 vCPUs (AMD EPYC).", "PBEsol permittivity and Born charges by perturbation theory in VASP, 2 runs (36 atoms): 2,124 to 2,724 s each on 32 vCPUs (AMD EPYC).", "r²SCAN+rVV10 forces on displaced atoms in VASP, 5 runs (36 atoms): 1,015 to 1,713 s each on 32 vCPUs (AMD EPYC, Intel Xeon).", "r²SCAN+rVV10 forces on a crystal that slides across the grid in VASP, 6 runs (24 to 36 atoms): 154 to 628 s each on 16 vCPUs (AMD EPYC, Intel Xeon).", "r²SCAN+rVV10 relaxation under constant forces in VASP (36 atoms): 1,749 s on 32 vCPUs (AMD EPYC).", "r²SCAN+rVV10 levels on a fine mesh in VASP (36 atoms): 627 s on 32 vCPUs (AMD EPYC).", "PBEsol relaxation under constant forces in VASP (36 atoms): 495 s on 32 vCPUs (AMD EPYC).", "PBEsol levels on a fine mesh in VASP, 2 runs (36 atoms): 309 to 384 s each on 32 vCPUs (AMD EPYC).", "LDA relaxation in VASP (36 atoms): 1,082 s on 32 vCPUs (AMD EPYC).", "LDA forces on displaced atoms in VASP, 3 runs (36 atoms): 371 to 1,200 s each on 32 vCPUs (AMD EPYC).", "LDA permittivity and Born charges by perturbation theory in VASP (36 atoms): 2,654 s on 32 vCPUs (AMD EPYC).", "LDA relaxation under constant forces in VASP (36 atoms): 416 s on 32 vCPUs (AMD EPYC).", "LDA levels on a fine mesh in VASP (36 atoms): 317 s on 32 vCPUs (AMD EPYC).", "HSE06 single point in VASP, 3 runs (24 to 36 atoms): 557 to 2,171 s each on 32 vCPUs (AMD EPYC, Intel Xeon).", "dielectric-dependent hybrid single point in VASP (36 atoms): 1,330 s on 32 vCPUs (AMD EPYC).", "PBEsol relaxation in VASP, 6 runs (24 atoms): 185 to 577 s each on 16 vCPUs (AMD EPYC, Intel Xeon).", "PBEsol forces on displaced atoms in VASP, 9 runs (24 atoms): 512 to 931 s each on 16 vCPUs (AMD EPYC, Intel Xeon).", "r²SCAN+rVV10 relaxation in VASP, 4 runs (24 atoms): 936 to 1,492 s each on 16 vCPUs (AMD EPYC, Intel Xeon).", "PBEsol permittivity and Born charges by perturbation theory in VASP, 2 runs (24 atoms): 937 to 1,226 s each on 16 vCPUs (AMD EPYC).", "r²SCAN+rVV10 forces on displaced atoms in VASP, 4 runs (24 atoms): 676 to 924 s each on 16 vCPUs (AMD EPYC, Intel Xeon).", "LDA relaxation in VASP, 2 runs (24 atoms): 311 to 877 s each on 16 vCPUs (AMD EPYC).", "LDA forces on displaced atoms in VASP, 2 runs (24 atoms): 286 to 407 s each on 16 vCPUs (AMD EPYC, Intel Xeon).", "PBEsol levels on a fine mesh in VASP, 2 runs (24 atoms): 126 to 295 s each on 16 vCPUs (AMD EPYC, Intel Xeon)."]}